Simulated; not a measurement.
{"formula": "FeCo8Ir2", "space_group": "C2/m", "property": "Mössbauer parameters", "of": {"nucleus": "193Ir"}, "method": {"name": "r²SCAN", "program": "dft", "known_error": "These runs use the DFT code's usual PAW data, as the ground state did."}, "notes": ["The hyperfine field rests on the calculated magnetic order, leaves out its orbital and dipolar parts, which can be as large, and isn't given as a value. It has hardly been tested at this nucleus, and may be several times off.", "Spin–orbit coupling is left out, which can move the gradients at and beside Ir. In our tests it moved some heavy elements' by next to nothing, and Bi's in Bi₂Se₃ by over half.", "The gradients are those of the magnetic state, whose order, uneven filling of the orbitals or slight distortion can give a site a gradient or an asymmetry that the structure's symmetry forbids.", "The remaining notes are on the crystal's structure and ground state.", "r²SCAN puts the magnetic metals Cr, Fe and Co too low in energy beside many of their compounds, so one that has been made can seem unstable, most of all where that element is among its competing phases.", "r²SCAN can give a metal moments that are too large, or that the real one lacks, and can choose the wrong order."], "structure": {"cell": {"a": 12.96, "b": 3.623, "c": 5.718, "beta": 105.81}, "sites": [["Fe", "2a", 0, 0, 0], ["Co", "4i", 0.0865, 0, 0.4563], ["Co", "4i", 0.179, 0, 0.91], ["Co", "4i", 0.3673, 0, 0.8261], ["Co", "4i", 0.4558, 0, 0.2765], ["Ir", "4i", 0.2741, 0, 0.3546]], "relaxed_in": "r²SCAN", "starting_structure": "a calculated one from the Alexandria database"}, "values": {"sites": {"Ir": {"isomer_shift_mm_per_s": 0.74, "quadrupole_splitting_mm_per_s": -0.42, "Vzz_1e21_V_per_m2": -2.66, "asymmetry": 0.35, "Vzz_axis": "at 53° to its shortest bond (to Co)", "contact_hyperfine_field_T": null}}}, "ground_state": {"method": "r²SCAN", "program": "dft", "energy_above_hull_meV_per_atom": 64, "magnetic_order": "ferromagnetic"}, "notes_on_the_results": {"notes": ["The parameters are for atoms at rest. Velocities are for the γ ray of 73 keV. The splitting has the sign of eQVzz, for the ground level's tabulated quadrupole moment Q of +751 mb (Stone, IAEA, INDC(NDS)-0833, 2021).", "At Ir the calculation gives a contact hyperfine field of −92.4 T, counted as positive along the crystal's net spin moment.", "By Löwdin's projections in the DFT code, Ir's d orbitals hold 8.10 electrons, and dxy + dx²−y² − (dxz + dyz)/2 − dz² is +0.04, with z along the axis of Vzz. These counts move charge from anions to cations, so they compare only between sites with like neighbours, and to about 0.03 electron. A positive imbalance makes Vzz more positive, but uneven p orbitals, which aren't counted, often outweigh it.", "The isomer shift is against Ir metal, from the density at the nucleus by a straight line that is fitted to the measured shifts of 7 sites. So few sites make the known error itself unsure, and five of them are complex ions, which we calculated in salts of our own choice."]}, "run_times": {"this_property": ["r²SCAN single point with electric field gradients (11 atoms, 1,440 k-points, spin-polarised): 5.5 min on 16 vCPUs (Intel Xeon).", "r²SCAN single point with electric field gradients on a coarser k-mesh as a check (11 atoms, 800 k-points, spin-polarised): 2.6 min on 16 vCPUs (Intel Xeon).", "r²SCAN single point (11 atoms, 800 k-points, spin-polarised): 3.3 min on 16 vCPUs (Intel Xeon).", "Together these used 3.0 vCPU-hours."]}}